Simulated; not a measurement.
{"formula": "Mg3ZnS4", "space_group": "P-43m", "property": "point defect", "of": {"defect": "N on S's site"}, "method": {"name": "r²SCAN supercell at one k-point, searched from several starting structures in PBEsol, corrected for its size, and set against HSE06's band edges", "program": "VASP 6.6.1, with our DFT code for the band edges and the permittivity, and pydefect 0.10.1 for the correction", "known_error": "Twenty-four acceptors' levels were 0.26 eV from measured ones on average, and mostly too deep; formation energies were 0.5 eV off for Schottky and Frenkel pairs, nearly all in halides, and a like calculation of neutral oxygen vacancies was 0.8 eV off."}, "notes": ["The remaining notes are on the crystal's structure and ground state.", "The gap in r²SCAN is typically 20 to 30% too narrow, by our tests."], "caution": "Some of these results are doubtful; see the notes after them.", "structure": {"cell": {"a": 5.594}, "sites": [["Mg", "3c", 0, 0.5, 0.5], ["Zn", "1a", 0, 0, 0], ["S", "4e", 0.2437, 0.2437, 0.2437]], "relaxed_in": "r²SCAN", "starting_structure": "a calculated one from the Alexandria database"}, "values": {"host_band_gap_eV": 4.1, "stable_charges": null, "transition_levels": [{"charges": "+3/+2", "above_valence_band_eV": null, "below_conduction_band_eV": null}, {"charges": "+2/+1", "above_valence_band_eV": null, "below_conduction_band_eV": null}, {"charges": "+1/0", "above_valence_band_eV": null, "below_conduction_band_eV": null}, {"charges": "0/-1", "above_valence_band_eV": 1.14, "below_conduction_band_eV": 2.96}], "formation_energy_with_fermi_level_at_valence_band_top_eV": {"+3": null, "+2": null, "+1": null, "0": 2.86, "-1": 4.0}, "formation_energy_with_fermi_level_in_mid_gap_eV": 1.95, "growth_for_these_energies": {"favours_the_defect": "most", "chemical_potentials_from_elements_at_0_K_eV": {"N": -1.03, "S": -1.96}, "in_equilibrium_with": ["the phases into which the crystal would decompose, in its place", "N₂ gas at 1000 K and 1 bar", "elemental Zn", "solid ZnS from the Materials Project"]}, "unpaired_electrons": {"+3": null, "+2": null, "+1": 0, "0": 1, "-1": 0}, "capture_of_a_carrier": {"charge_before": 0, "captures": "electron", "zero_phonon_line_eV": 2.96, "relaxation_energy_eV": 0.78, "mean_phonon_energy_meV": 41, "huang_rhys_factor": 19.3, "classical_barrier_to_nonradiative_capture_eV": 1.51, "emission_peak_if_radiative_eV": 2.18, "emission_width_at_300_K_eV": 0.52}}, "ground_state": {"method": "r²SCAN", "program": "our DFT code", "energy_above_hull_meV_per_atom": 35, "magnetic_order": "none"}, "notes_on_the_results": {"notes": ["Charges from +3 to −1 were calculated, in a supercell of 48 atoms whose images lie 9.7 Å apart. There, at one mean-value k-point, away from Γ, VASP relaxed 20 defect structures with PBEsol, and then, with r²SCAN, the best at each charge that the defect held. A relaxation stops, often at its first step in the second functional, once it is predicted to gain under 4 meV more in the first or 8 meV in the second, and that gain is counted. One that runs out of steps may have up to 50 meV left. The size correction (after Kumagai and Oba) uses a static permittivity of 6.8.", "Aligned by the mean electrostatic potential, HSE06's valence-band top lies 0.45 eV below r²SCAN's, and its conduction-band bottom 0.07 eV above r²SCAN's, whose gap is 3.58 eV with the supercell's settings. Unless it is said below, a deep level stays put while those edges move, so its depth changes by that edge's shift.", "At a charge of −1, it has 1 Zn at 1.95 Å and 3 Mg at 2.02 Å, where S had 1 Zn at 2.36 Å and 3 Mg at 2.44 Å. At a charge of 0, with one unpaired electron and 79% of the atoms' spin on one N, it has 1 Zn at 2.01 Å and 3 Mg at 2.14 to 2.21 Å, where S had 1 Zn at 2.36 Å and 3 Mg at 2.44 Å. At a charge of +2, with one unpaired electron and 82% of the atoms' spin on one N and one S, it has 1 S at 1.70 Å, 1 Zn at 2.13 Å and 2 Mg at 2.19 to 2.22 Å, where S had 1 Zn at 2.36 Å and 3 Mg at 2.44 Å (of which 1 Mg is now 4.24 Å away), and lies 1.1 Å off the site, and one S atom has moved 1.2 Å towards the defect's site. At a charge of +3, it has 1 S at 1.70 Å, 1 Zn at 2.02 Å and 2 Mg at 2.17 Å, where S had 1 Zn at 2.36 Å and 3 Mg at 2.44 Å (of which 1 Mg is now 4.06 Å away), and lies 1.0 Å off the site, and one S atom has moved 1.8 Å towards the defect's site, and two S have formed a bond of 2.12 Å.", "These energies put the crystal 35 meV per atom above its competing phases of other formulas, so it is taken as level with them, which narrows the chemical potentials' range or fixes them.", "At a charge of 0 the defect can capture an electron from the conduction-band bottom, which frees 2.96 eV. The atoms then move, by 2.6 amu^½ Å in mass-weighted distance, and give 0.78 eV to phonons, so the emission peaks at 2.18 eV. Of that relaxation, 0.19 eV is the correction for the cell's size, mostly for the ions' polarisation beyond it. The motion and its forces are only those within the cell. By the forces that set off that motion, the phonons' mean energy is 41 meV, and so the Huang–Rhys factor is 19. That makes the band 0.42 eV wide at half its height in the cold, and 0.52 eV at 300 K. The two states' parabolas cross 1.5 eV up, which is the classical barrier to capture without light. Any error in HSE06's gap passes into these energies. Stiff modes rule the phonons' mean energy, so the Huang–Rhys factor is a lower bound. In our tests in GaN, this method's emission peaks were 0.15 to 0.9 eV too low.", "Where this defect's charge is +3, +2 or +1, an atom has left its site, or a carrier lies some way off, so the defect has no clear centre. The size correction's point charge is then put at whichever of several places, among the defect's parts, makes the correction largest. One point charge describes so extended a defect only roughly, so those energies and their levels are less sure.", "The closed shell at a charge of +1 came out unstable beside a stable open one, from whose structure it wasn't started. So a lower form or spin of it may have been missed, and its energy and levels aren't settled.", "These numbers aren't settled, and are only for information. With the Fermi level at the valence-band top, the formation energy came out at 2.70 eV at a charge of +1.", "N₂ is taken as no richer than at 1000 K and 1 bar, and all else is at 0 K. With the Fermi level less than 0.10 eV below the conduction-band bottom its energy is below zero, so it would form until it had pushed the Fermi level back.", "The size correction reaches 1.9 eV, so the energy at a charge of +3 is less sure. Its structure at a charge of +1 isn't described here, and may differ by bonds that are broken or made. Only the nearest neighbours are listed, so longer bonds may be left out. HSE06 often makes so wide a gap too narrow, by a few tenths of an eV or, in the widest, by over 2 eV, so levels may lie further from one edge or both than is given, and one just inside the true gap may be missed. The edges' error also passes into the formation energies of charged states, and of those with a shallow or localised carrier.", "With two or more holes, this defect may have a lower structure than the search found, since the atoms around it can then bond or move in more ways than were tried. So the values that this is likeliest to change aren't given, and the others are for the structures that were found."]}, "run_times": {"this_property": ["Our DFT code, r²SCAN single point (8 atoms, 54 k-points): 2 s on 4 vCPUs (AMD EPYC 9R45).", "Our DFT code, HSE06 single point (8 atoms, 32 k-points): 11 s on 16 vCPUs (AMD EPYC).", "Our DFT code, r²SCAN single point with band energies (8 atoms, 108 k-points, bands at 4 k-points): 6 s on 4 vCPUs (AMD EPYC).", "Our DFT code, r²SCAN DFPT Γ-point phonons, permittivity and Born charges with their ground state (8 atoms, 54 k-points, further k-points of its own for the field's response): 38 s on 4 vCPUs (AMD EPYC).", "pydefect, finite-size charge corrections, 23 runs: 2 to 3 s each on 4 vCPUs (AMD EPYC), summing to 50 s.", "Its runs, timed or not, include those on the perfect crystal, and any on an element, but not those behind its hull of competing phases."]}}